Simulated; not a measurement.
{"material": "amorphous Ta₇₁Ti₁₇Ge₁₂ oxide", "nominal_atomic_percent": {"Ge": 3.58, "O": 70.19, "Ta": 21.16, "Ti": 5.07}, "how_its_cells_were_made": "The learned potential PET-MAD-S 1.6 cooled 6 melts of about 100 atoms (starting temperature 3900 to 4400 K) at 87 to 96 K/ps, with its pressure corrected to DFT's, to 45% of their starting temperature, and then to 300 K in a few ps. VASP, in r²SCAN+rVV10 without spin, then relaxed each glass's atoms and volume at 0 K. Springs kept the hot anions from pairing. So fast a quench leaves more disorder than a real glass has, and the composition may really crystallise or unmix.", "cell": "Number 6 of 6. One cell's values scatter about the glass's.", "atoms_in_the_cell": {"Ge": 4, "O": 68, "Ta": 20, "Ti": 5}, "structure": {"method": "A learned potential's quench, last relaxed in r²SCAN+rVV10 by our DFT code.", "cubic_cell_side_angstrom": 11.11, "positions_angstrom": {"Ge": [[7.35, 3.99, 9.7], [2.55, 1.42, 2.36], [7.56, 6.23, 0.9], [8.77, 1.36, 7.29]], "O": [[1.65, 1.39, 3.84], [8.57, 9.82, 10.16], [6.11, 2.85, 9.34], [9.61, 7.56, 6.48], [0.76, 8.22, 4.02], [10.14, 1.96, 3.31], [1.47, 5.96, 1.48], [4.55, 5.95, 5.33], [3.54, 3.12, 6.52], [6.27, 4.4, 3.94], [3.99, 5.79, 7.63], [0.29, 4.24, 3.08], [2.47, 3.09, 1.79], [8.81, 5.39, 1.77], [1.17, 7.82, 6.44], [2.59, 9.91, 3.83], [1.6, 5.69, 4.75], [3.92, 8.44, 5.6], [8.12, 9.47, 5.07], [0.53, 0.45, 10.35], [1.76, 0.02, 1.56], [9.4, 0.65, 5.75], [6.69, 7.79, 6.75], [1.54, 6.04, 9.72], [6.28, 10.66, 0.86], [6.53, 7.25, 4.1], [2.76, 10.21, 7.14], [4.23, 0.87, 2.39], [2.72, 8.16, 0.39], [7.37, 1.93, 4.7], [0.32, 2.77, 9.05], [3.29, 3.99, 4.14], [10.48, 5.26, 6.24], [7.42, 11.01, 3.04], [10.41, 10.73, 3.26], [5.52, 10.66, 4.62], [7.19, 0.55, 7.0], [6.86, 5.02, 10.99], [4.27, 8.36, 8.25], [9.54, 7.04, 4.08], [8.9, 7.45, 8.85], [7.97, 7.85, 0.34], [3.03, 10.46, 10.07], [0.71, 10.6, 5.47], [0.52, 8.93, 1.3], [8.73, 3.03, 10.04], [4.76, 8.91, 2.24], [6.05, 6.44, 1.79], [9.44, 0.62, 0.62], [4.53, 0.89, 7.92], [1.7, 4.71, 7.36], [10.29, 6.83, 0.06], [0.33, 2.46, 6.1], [7.43, 5.18, 8.42], [7.89, 5.65, 5.95], [8.19, 2.53, 1.94], [5.9, 10.17, 9.18], [3.56, 3.54, 9.13], [5.49, 8.08, 10.85], [10.15, 4.98, 8.66], [4.01, 5.85, 10.74], [6.12, 3.39, 6.67], [9.52, 0.9, 8.74], [10.6, 3.05, 0.75], [8.89, 3.1, 6.92], [3.75, 6.09, 2.56], [8.96, 4.06, 4.15], [0.39, 8.77, 9.99]], "Ta": [[8.97, 5.97, 7.64], [11.08, 6.84, 5.27], [1.01, 7.09, 0.06], [9.62, 3.77, 2.35], [7.51, 3.75, 5.29], [11.09, 1.13, 4.81], [0.87, 9.78, 2.91], [2.05, 4.69, 2.81], [4.29, 7.24, 0.92], [6.79, 9.48, 10.65], [4.04, 10.26, 8.57], [8.05, 7.6, 5.14], [4.85, 2.7, 7.91], [10.2, 1.89, 10.39], [0.08, 3.77, 7.51], [4.9, 7.38, 6.77], [5.43, 10.56, 2.64], [7.25, 0.07, 5.14], [3.06, 4.78, 5.86], [2.13, 9.28, 5.62]], "Ti": [[1.36, 10.18, 10.92], [5.41, 5.89, 3.55], [3.15, 5.26, 9.24], [8.9, 0.89, 2.28], [9.6, 8.3, 10.21]]}}, "density": {"method": "The volume that VASP's r²SCAN+rVV10 gave after the learned potential's quench.", "known_error": "It was 4% from the measured density (root mean square) in 45 oxide glasses and dense films.", "g_per_cm3": 6.34}, "thermal_conductivity": {"method": "Calculated by the harmonic theory of Allen and Feldman, in r²SCAN+rVV10 without spin, by our plane-wave PAW DFT code. That relaxed the cell's atoms again at its volume, to 0.003 eV/Å, and found its force constants by perturbation theory, at 500 eV and Γ. They were interpolated to 4×4×4 wavevectors, with the long-ranged forces of the Born charges. A mode's diffusivity sums its couplings to the others by the heat flux, and we gave that sum's delta function a Gaussian's standard deviation of 1.2 meV, which is four spacings of the lower half of the modes. The modes have Bose–Einstein statistics, and the structure is frozen at every temperature. Anharmonicity, the long free paths of sound waves, any electrons' heat and a film's interfaces are left out.", "known_error": "It usually reads low, and it failed its check on films. For about 55 bulk oxide glasses at room temperature, it gave a median 0.8 of the measured value, and 0.65 to 1.1 for eight in ten. About a quarter of those were measured as diffusivities, which we multiplied by our own heat capacities. For 19 oxide and nitride films the median was 0.8 too, but that range was 0.5 to 1.6, and it predicted the changes between one laboratory's films no better than assuming none. In–Zn and In–Ga–Zn oxides read 0.45 to 0.75, and no oxide of Hf or Zr could be checked. Other temperatures are nearly unchecked, and the cold values can be much lower still, as Si₃N₄'s was at 100 K.", "at_300_k_w_per_m_k": 0.645, "along_x_y_and_z_at_300_k_w_per_m_k": [0.651, 0.617, 0.668], "by_temperature_w_per_m_k": {"100 K": 0.341, "150 K": 0.453, "200 K": 0.535, "250 K": 0.598, "300 K": 0.645, "400 K": 0.71, "500 K": 0.75, "600 K": 0.775}}, "dielectric_response": {"method": "Perturbation theory in r²SCAN+rVV10 by our DFT code, on a shifted 2×2×2 mesh, with the ions' part from the harmonic modes at Γ. One soft mode can dominate that part in a cell.", "known_error": "These weren't themselves checked against measurements. In 356 oxide cells both constants were a median 2% above those of a method in VASP, whose static constant erred by about 25% against measured oxides. That one was 1.6 to 1.8 times too high for five of nine films with much La or Zr, and only 0.4 to 0.6 of the four highest measured constants, those of Nb₂O₅, SrTa₂O₆, LaLuO₃ and a bismuth borate.", "electronic_dielectric_constant": 4.11, "static_dielectric_constant": 17.9, "mean_born_charges_e": {"Ge": 3.83, "O": -2.42, "Ta": 6.25, "Ti": 4.83}}, "run_times": ["r²SCAN+rVV10 relaxation, perturbation theory with a field and Allen–Feldman sums in our DFT code (97 atoms): 457 s on 16 vCPUs (AMD EPYC)."]}